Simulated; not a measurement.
{"formula": "MnIrSn", "space_group": "F-43m", "property": "relaxed structure and ground state", "method": {"name": "revPBE", "program": "dft", "in_general": "The crystal is relaxed with density functional theory in a plane-wave PAW code, using revPBE, a GGA functional, with spin. DFT starts from a learned potential's guess (PET-MAD or PET-OMat) where that lies near the starting structure, and from the starting structure too where the guess goes far. A few collinear magnetic orders are tried wherever a moment survives, and the relaxation keeps the starting symmetry unless such an order lowers it. All this is at 0 K, for perfectly ordered crystals, without zero-point energy, spin–orbit coupling, a Hubbard U or long-range dispersion forces."}, "caution": "Some of these results are doubtful; see the notes after them.", "structure": {"cell": {"a": 6.185}, "sites": [["Mn", "4a", 0, 0, 0], ["Ir", "4c", 0.25, 0.25, 0.25], ["Sn", "4b", 0.5, 0.5, 0.5]], "relaxed_in": "revPBE", "starting_structure": "a calculated one from the Open Quantum Materials Database", "before_relaxation": {"space_group": "F-43m", "cell": {"a": 6.149}, "sites": [["Mn", "4a", 0, 0, 0], ["Ir", "4c", 0.25, 0.25, 0.25], ["Sn", "4b", 0.5, 0.5, 0.5]]}}, "values": {"volume_Å3_per_atom": 19.71, "density_g_per_cm3": 10.27, "formation_energy_eV_per_atom": -0.144, "band_gap_eV": 0.0, "magnetic_order": "antiferromagnetic", "net_spin_moment_μB_per_formula_unit": 0.0, "largest_atomic_spin_moment_μB": 3.61}, "notes_on_the_results": {"notes": ["Relaxed MnIrSn: space group F-43m, 3 atoms in the primitive cell, 19.71 Å³ per atom, 10.27 g/cm³", "Neighbours: Mn has 4 Ir at 2.68 Å and 6 Sn at 3.09 Å. Ir has 4 Sn at 2.68 Å and 4 Mn at 2.68 Å. Sn has 4 Ir at 2.68 Å and 6 Mn at 3.09 Å.", "Formation energy: −0.144 eV per atom, from α-Mn (space group I-43m, taken as ferrimagnetic, unlike the real metal), fcc Ir (space group Fm-3m) and grey Sn (space group Fd-3m).", "Magnetism: antiferromagnetic, with no net moment. Spins are opposed in half of the Mn–Mn pairs at 4.37 Å and in all at 6.18 Å. The spins form alternating (111) layers, 3.6 Å apart. The moments within atomic spheres, whose radii are about 0.4 of each atom's shortest bond and so grow with it, are Mn ±3.61, Ir ±0.04 μB.", "This is the lowest state found from six collinear starts. On the structure relaxed from parallel spins, rougher runs with fewer k-points give the states these energies in meV per Mn, by the share of Mn–Mn pairs that are opposed: this order (half at 4.38 Å and all at 6.20 Å), −149; 2/3 at 4.38 Å and 1/3 at 6.20 Å, −149; 2/3 at 4.38 Å and none at 6.20 Å, −146; 7/12 at 4.38 Å and half at 6.20 Å, −131; parallel, 0. With each relaxed and with the full k-points, this state lies 156 meV per Mn below parallel spins. The list leaves out further states, from −93 up.", "This order shifts atoms by up to 0.04 Å, which is averaged out in the structure above.", "Band gap (revPBE): none, so it is a metal. The density of states at the Fermi level, averaged over about 0.1 eV, is 0.55 per eV per atom."]}, "run_times": {"this_calculation": ["The learned potential PET-OMat, first guess at the structure, which DFT may not use (3 atoms): 10 s on 4 vCPUs (AMD EPYC).", "revPBE single point, 10 runs (spin-polarised): from 3 s (3 atoms, 6×6×6 k-mesh) to 47 s (12 atoms, 128 k-points, light settings) on 4 vCPUs, summing to 2.9 min.", "revPBE relaxation, 3 runs (spin-polarised): from 5 s (3 atoms, 9×9×9 k-mesh, 5 steps) to 27 s (6 atoms, 392 k-points, 5 steps) on 4 vCPUs (AMD EPYC), summing to 44 s.", "revPBE single point with band energies (6 atoms, 864 k-points, bands at 180 k-points, spin-polarised): 13 s on 16 vCPUs (Intel Xeon).", "Together these used 19 vCPU-minutes."]}}